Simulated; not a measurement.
{"formula": "C22H14F2", "space_group": "P-1", "property": "orbital make-up of the electronic states", "method": {"name": "r²SCAN+rVV10, with Löwdin's projections of the states", "program": "our DFT code", "known_error": "In our tests on 61 crystals, our DFT code and VASP agreed within 0.05 eV on a centre and 1 point on a share nine times in ten, but another choice of orbitals often changes a share by 10 to 60% of itself, and typically moves a centre by 0.1 eV, or by 0.3 for an early metal's d and 0.7 for a metal's p."}, "notes": ["Our DFT code projects the states on free atoms' orbitals, made orthogonal by Löwdin's method, and our own script averages over energy, so counts and shares are approximate.", "A shell's centre is the mean energy of the middle 80% of its filled states, over all its element's atoms, and its marks are the means around their 10% and 90% points. Its count includes its share of the bonds, so a formally empty shell has one too.", "What a shell has below the lowest energy that is counted, as in the 2s bands of N, O and F, is left out, so its count can be short.", "Energies are from the valence-band top, and states are counted down to −12 eV. A shell may have gaps between its marks, so its centre is a mean and needn't be a level. Weight in a distant band can pull a mark far out, and the centre too.", "The shares of the highest filled and the lowest empty state are means over any states that are degenerate with them. Those within 0.3 eV can differ, since a flatter band nearby can outweigh that state.", "The rest of the states lies in shells that aren't named, such as most elements' outer s, or in no orbital, as between the atoms.", "The remaining notes are on the crystal's structure and ground state.", "In a crystal of molecules, the gap in r²SCAN+rVV10 was typically 35 to 45% narrower than by G₀W₀ in our tests."], "structure": {"cell": {"a": 8.346, "b": 9.147, "c": 11.003, "alpha": 87.93, "beta": 75.76, "gamma": 64.34}, "sites": [["C", "2i", 0.0148, 0.2693, 0.3254], ["C", "2i", 0.0231, 0.8216, 0.4044], ["C", "2i", 0.0265, 0.2452, 0.7866], ["C", "2i", 0.041, 0.2439, 0.1969], ["C", "2i", 0.07, 0.804, 0.2726], ["C", "2i", 0.1191, 0.2073, 0.5221], ["C", "2i", 0.153, 0.1774, 0.3845], ["C", "2i", 0.1711, 0.2794, 0.717], ["C", "2i", 0.2057, 0.1228, 0.1299], ["C", "2i", 0.2215, 0.2618, 0.5813], ["C", "2i", 0.2658, 0.3311, 0.7826], ["C", "2i", 0.3168, 0.0547, 0.3131], ["C", "2i", 0.322, 0.3995, 0.3073], ["C", "2i", 0.318, 0.8173, 0.8116], ["C", "2i", 0.3447, 0.0265, 0.1849], ["C", "2i", 0.3698, 0.2996, 0.5175], ["C", "2i", 0.3853, 0.3947, 0.1777], ["C", "2i", 0.3832, 0.8097, 0.6819], ["C", "2i", 0.4096, 0.3619, 0.7194], ["C", "2i", 0.4355, 0.2958, 0.3788], ["C", "2i", 0.436, 0.715, 0.8789], ["C", "2i", 0.4608, 0.3445, 0.5874], ["H", "2i", -0.0055, 0.258, 0.8885], ["H", "2i", 0.0645, 0.6833, 0.8497], ["H", "2i", 0.0986, 0.8624, 0.4512], ["H", "2i", 0.1132, 0.6349, 0.6204], ["H", "2i", 0.181, 0.83, 0.2194], ["H", "2i", 0.1819, 0.4841, 0.3531], ["H", "2i", 0.1795, 0.9025, 0.8595], ["H", "2i", 0.2227, 0.3436, 0.8847], ["H", "2i", 0.2929, 0.891, 0.6278], ["H", "2i", 0.2985, 0.4751, 0.1217], ["H", "2i", 0.4243, 0.9812, 0.3581], ["H", "2i", 0.4711, 0.9323, 0.1286], ["H", "2i", 0.4264, 0.6293, 0.4625], ["H", "2i", 0.4836, 0.4, 0.7695], ["F", "2i", 0.2319, 0.0959, 0.0046], ["F", "2i", 0.3745, 0.7212, 1.0057]], "relaxed_in": "r²SCAN+rVV10", "starting_structure": "a measured one from the Crystallography Open Database"}, "values": {"filled_shells": {"C 2p": {"electrons_per_atom": 2.8, "centre_eV": -4.75, "lower_mark_eV": -9.5, "upper_mark_eV": -0.9}, "H 1s": {"electrons_per_atom": 0.7, "centre_eV": -5.82, "lower_mark_eV": -9.9, "upper_mark_eV": -3.0}, "F 2p": {"electrons_per_atom": 5.3, "centre_eV": -6.01, "lower_mark_eV": -9.2, "upper_mark_eV": -3.2}}, "shares_within_0.3_eV_of_the_valence_band_top_percent": {"C 2p": 94, "F 2p": 4, "the rest": 1}, "shares_within_0.3_eV_of_the_conduction_band_bottom_percent": {"C 2p": 95, "H 1s": 1, "the rest": 4}, "shares_of_the_highest_filled_state_percent": {"C 2p": 98, "F 2p": 1, "the rest": 1}, "shares_of_the_lowest_empty_state_percent": {"C 2p": 94, "H 1s": 1, "the rest": 5}}, "ground_state": {"method": "r²SCAN+rVV10", "program": "our DFT code", "energy_above_hull_meV_per_atom": 194, "magnetic_order": "none"}, "notes_on_the_results": {"notes": ["The remaining notes are on the crystal's structure and ground state.", "Its volume ends 7% smaller than in the measured structure from which it began. The calculation leaves out thermal and zero-point expansion."]}, "run_times": {"this_property": ["Our DFT code, r²SCAN+rVV10 single point with density of states (76 atoms, 36 k-points, 336-point k-mesh for the density of states): 3.3 min on 16 vCPUs (AMD EPYC)."]}}